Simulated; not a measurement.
{"formula": "La2Au4SnBi", "space_group": "P-3m1", "property": "surface energy and work function", "of": {"face": "(1 0 -1 1)", "terminations": ["Au, with Sn at 0.20 Å and Au at 1.13 Å beneath it as cut", "Au, with Au at 1.13 Å beneath it as cut"]}, "method": {"name": "r²SCAN on a slab", "program": "dft", "known_error": "In our r²SCAN tests, work functions were 0.2 eV too low on average and up to 0.7 (37 faces of 16 crystals), and five elements' mean surface energies within 21% of measurement; compounds' are untested."}, "notes": ["The surface stress is rough: in our test on one face of a metal, it went from 0.8 to 1.9 N/m with the mesh and the thickness.", "The cut isn't flat, but goes round some atoms.", "The slab's two sides differ, so its energy and stress are their means, and any pair of numbers is in the order of the terminations.", "The slab is bare and stoichiometric. A learned potential (PET-OMat) chose its cut and starting positions, from which r²SCAN relaxed it, with its middle held. A reconstruction may have been missed, and no other thickness was tried.", "The values leave out spin–orbit coupling."], "caution": "Some of these results are doubtful; see the notes after them.", "values": {"mean_surface_energy_J_per_m2": 0.91, "work_function_eV": [4.39, 4.16], "mean_tensile_surface_stress_averaged_over_directions_N_per_m": 1.2, "outer_atoms_move_out_from_slab_middle_A": [{"Au": -0.18}, {"Au": -0.15}]}, "structure": {"cell": {"a": 4.846, "c": 9.748}, "sites": [["La", "2d", "1/3", "2/3", 0.2497], ["Au", "2d", "1/3", "2/3", 0.614], ["Au", "2d", "1/3", "2/3", 0.9085], ["Sn", "1a", 0, 0, 0], ["Bi", "1b", 0, 0, 0.5]], "relaxed_in": "r²SCAN", "starting_structure": "a calculated one from the Open Quantum Materials Database", "slab": {"atoms": 24, "thickness_A": 11.6, "surface_cell": {"a": 4.85, "b": 10.89, "gamma": 77.1}}}, "ground_state": {"method": "r²SCAN", "program": "dft", "energy_above_hull_meV_per_atom": 14, "magnetic_order": "none"}, "notes_on_the_results": {"notes": ["The cut breaks 11.7 La–Au (3.10 to 3.55 Å), 7.8 Au–Bi (3.01 Å), 5.8 Au–Sn (2.94 Å), 5.8 La–Sn (3.71 Å) and 3.9 La–Bi (3.71 Å) bonds per nm², besides 9.7 Au–Au (3.32 to 3.57 Å) contacts, for the two new faces together.", "Another cut of this face, which the learned potential puts about as low or lower, wasn't calculated to the end or failed a check."]}, "run_times": {"this_property": ["The learned potential PET-OMat, first guess at the structure, which DFT may not use (8 atoms): 11 s on 4 vCPUs (Intel Xeon).", "The learned potential PET-OMat, screening and relaxations of candidate slabs, 4 runs (at most 112 atoms): from 37 s (1 face) to 5.2 min (12 faces) on 16 vCPUs, summing to 7.7 min.", "r²SCAN relaxation in a fixed cell, 6 runs (cell with vacuum): from 24 s (16 atoms, 64 k-points, 5 steps) to 3.2 min (24 atoms, 32 k-points, 12 steps) on 16 vCPUs, summing to 11 min.", "r²SCAN single point, 12 runs: from 10 s (16 atoms, 144 k-points, cell with vacuum) to 12 min (48 atoms, 36 k-points, cell with vacuum) on 16 vCPUs, summing to 22 min.", "Together these used 11 vCPU-hours.", "These runs were for 6 cuts of its faces together."]}}